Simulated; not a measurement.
{"formula": "Zn4Se3S", "space_group": "P-43m", "property": "barrier to an atom's migration", "of": {"atom": "S", "mechanism": "interstitial", "path": "the easiest"}, "method": {"name": "HSE06 in a supercell, on paths from nudged elastic bands in the learned potential PET-MAD", "program": "The DFT code, with UPET 0.3.1 and ASE 3.30 for the paths", "known_error": "In our tests on 21 barriers of charged defects in insulators, nearly all of them vacancies, HSE06 missed the measured one by 0.16 eV on average and was too low in 17, where r²SCAN missed by 0.13 eV; none of those defects was neutral."}, "notes": ["The barrier is the least energy, above the lowest form of one isolated interstitial, at which the hops that were found join into an endless path. The energy to make the interstitial, its binding to other defects, and zero-point motion are left out.", "The supercell has 64 atoms and repeats every 11.2 Å, with the crystal's lattice held. The supercell is neutral, but its interstitial may pass charge to the crystal's bands, and a real one may be charged. The lattice is r²SCAN's, and HSE06's own could give another barrier.", "The potential's own values, the hops' lengths and the size corrections come from structures that the learned potential PET-MAD relaxed and DFT didn't. The potential was trained on r²SCAN.", "Each energy has its own size correction, for the strain between the defect and its periodic copies, which the potential finds in a cell of 256 atoms.", "HSE06 samples the supercell's whole zone with one special k-point.", "The atoms may move in turn, so at the saddle the one that moves farthest needn't be in the bottleneck.", "For such a defect a potential can be much farther from DFT than for a simple ion in a salt.", "Fixed settings of the search for hops, unless a run says otherwise: BFGS relaxes the defect's forms to 0.015 eV/Å or for 150 steps, whichever comes first. A band starts with 5 to 9 images between its ends, and has springs of 1 eV/Å² and the improved tangent. FIRE moves it to 0.3 eV/Å or for 25 steps, and then, with its top image climbing and looser limits for the others, to 0.04 eV/Å or for 80 steps. A band that passes a resting place is split there. A top image that hasn't settled is then moved on its own, by BFGS. A hop is given up if its ends relax to other places, if over 0.12 eV/Å is left on its top image, or if an atom jumps over 2.2 Å between images. In a larger cell BFGS relaxes each form and saddle to 0.01 eV/Å or for 110 steps, with a saddle kept from moving along its band. Any band still running 120 minutes into the search is stopped, and so is any relaxation at 180 minutes.", "Fixed settings of DFT's correction of a hop: it takes up to 10 quasi-Newton steps, which start from the potential's force constants and move no atom over 0.2 Å. They end once the next is predicted to change the energy by under 0.02 eV, or 0.06 after the last that is allowed, and that change is added. A saddle whose first forces reach 0.15 eV/Å (rms) is also tested by a step off it, if any step is left. HSE06 takes its own such steps after the semilocal functional's, from that one's geometry and force constants wherever it has settled the cell.", "The remaining notes are on the crystal's structure and ground state.", "The gap in r²SCAN is typically 20 to 30% too narrow, by our tests."], "caution": "Some of these results are doubtful; see the notes after them.", "structure": {"cell": {"a": 5.597}, "sites": [["Zn", "4e", 0.2436, 0.2436, 0.2436], ["Se", "3c", 0, 0.5, 0.5], ["S", "1a", 0, 0, 0]], "relaxed_in": "r²SCAN", "starting_structure": "an ordered model of a disordered alloy, made by putting other elements into a structure from the Materials Project or the Crystallography Open Database and relaxing it with the learned potential PET-OMat"}, "values": {"barrier_eV": 0.56, "hops_calculated_in_DFT": [{"between": "form B and form B", "length_Å": 1.28, "saddle_above_the_lowest_form_eV": 0.47}, {"between": "form A and form B", "atoms_move_by_Å": [2.07, 1.06], "saddle_above_the_lowest_form_eV": 0.56}, {"between": "form A and form B", "atoms_move_by_Å": [2.1, 1.06], "saddle_above_the_lowest_form_eV": 0.79}], "neighbours_of_the_atom_that_moves_farthest": {"at_the_limiting_saddle": "1 Zn at 2.17 Å and 1 Se at 2.37 Å", "nearest_other_atom_there": "S at 2.47 Å", "nearest_Zn_there_had_they_not_moved": "1.51 Å"}, "size_correction_in_the_barrier_eV": 0.03, "by_the_learned_potential_alone": {"barrier_eV": 0.56, "energies_along_the_limiting_hop_without_size_correction_eV": [0.01, 0.16, 0.54, 0.44, 0.28, 0.32, 0.36, 0.26, 0.2], "limiting_hop_bows_by_Å": 0.5}}, "ground_state": {"method": "r²SCAN", "program": "dft", "energy_above_hull_meV_per_atom": 7, "magnetic_order": "none"}, "notes_on_the_results": {"notes": ["As the potential relaxes it, without DFT, the interstitial can rest in several forms. Form A is a pair of S atoms 2.05 Å apart, in place of one on a site of S. Form B, which is 0.20 eV higher, is at (0.10, 0.31, 0.56), with 1 Se at 2.21 Å and 2 Zn at 2.25 to 2.34 Å (1 atom of Se has moved 1.1 Å).", "For the lowest interstitial and 1 of the other saddles, DFT's energy is that of a structure which the potential relaxed and DFT didn't, since DFT's forces on it were already small. The path that was followed crosses the crystal along ⟨100⟩. With other hops, which only the potential followed here and puts no higher than the limiting one, a path crosses the crystal in all three directions.", "In the potential, and before any correction for the cell's size, the limiting hop has a resting place on the way, 0.25 eV below the saddle.", "For comparison, r²SCAN by the DFT code puts the limiting saddle 0.50 eV above the same form of the interstitial, with the same correction for the cell's size, where HSE06 has 0.56. The semilocal functional's forces were already small for the interstitial, which it left as the potential had relaxed it.", "The interstitial and the saddle were both started with a spin, and ended with none.", "On the interstitial as the potential had relaxed it, HSE06 found forces of 0.08 eV/Å (rms), so small that the gain from relaxing was only estimated. On the saddle as r²SCAN had relaxed it, HSE06 found forces of 0.04 eV/Å (rms), so small that the gain from relaxing was only estimated.", "HSE06's barrier was sought only for the easiest path. In the semilocal functional, the easiest path takes 0.50 eV, and joining hops into one network in all three directions takes 0.50 eV, by a calculation that rests partly on structures which only the potential relaxed.", "In the supercell the potential has 0.54 eV for the saddle that limits its own easiest path, and on the same structures, with no atom moved, a second potential, PET-OMat, has 0.50 eV.", "The search follows a limited number of forms and hops, and can miss a lower path. Of 14 candidate hops, 10 were followed to a saddle, and 1 of those proved to be several hops in a row."]}, "run_times": {"this_property": ["HSE06 single point, 6 runs: from 9 s (8 atoms, 32 k-points) to 4.5 min (65 atoms, 1 k-point, spin-polarised) on 16 vCPUs (AMD EPYC), summing to 15 min.", "r²SCAN single point (8 atoms, 32 k-points): 4 s on 4 vCPUs (AMD EPYC).", "r²SCAN single point, 5 runs (65 atoms, 1 k-point, spin-polarised): 18 to 22 s each on 16 vCPUs (AMD EPYC), summing to 1.7 min.", "The learned potential PET-MAD, relaxations and nudged elastic bands for an interstitial's hops (65 atoms, at least 10 paths, minima and saddles relaxed again with 257 atoms): 25 min on 16 vCPUs (AMD EPYC).", "The learned potential PET-MAD, finite-difference Hessian to precondition DFT's steps, 4 runs (65 atoms): 37 to 56 s each on 4 vCPUs, summing to 3.1 min.", "Together these used 11 vCPU-hours."]}}